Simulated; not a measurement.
{"series": "on α-cristobalite SiO₂(101) with 4.9 single silanols per nm²: H₂O replaces one OEt of grafted Si(OEt)₄ after another", "what_changes": "the number of ligands already replaced", "about": "These values are gathered from the members' own records, and the series may have further members that aren't given here. A pair of members is compared in the methods that have both. The methods disagree on it if two put it in opposite orders, each by more than any stated margin, and it's otherwise too close to tell if one is within that margin. Signs are counted likewise. A percentage is null where the mean size is within the margin. Agreement between methods doesn't show that they're right.", "quantities": [{"quantity": "the barrier from the lowest earlier minimum on the surface to the saddle, in eV", "methods_and_checks": ["Plane-wave PAW DFT on slabs in VASP 6.6.1, with no zero-point terms. A learned potential proposed the structures, r²SCAN+rVV10 converged them, and any other method is a single point on those. This sort of step missed our check against measurements. Against 4 measured apparent activation energies, of silanes with silica's OH and of water with Al–CH₃, with zero-point terms added, r²SCAN+rVV10 was off by 0.27 eV on average (31% of their mean size), and too low in 2. On the same structures the error was 0.26 eV (30%) in HSE06-D3(BJ), 0.28 eV (33%) in rev-vdW-DF2, 0.48 eV (56%) in RPBE. Of 5 differences over 0.3 eV between those cases, r²SCAN+rVV10 had the right sign in 3, and was off by 0.45 eV (55%) on average. One reference was measured in supercritical CO₂, and one is our slope through two measured rates. No barrier of a metal precursor, or on a nitride, was checked. As a rough test of energies, one molecule's ligand exchanges in r²SCAN+rVV10 released this share of a whole cycle's measured heat, which includes the film's condensation: 72% for Al₂O₃. These checks, and any counts of repeated searches, are from calculations in our DFT code, another code. On our DFT code's structures for 81 cases, VASP's barriers and energies differed from that code's by a mean 0.016 eV in r²SCAN+rVV10 (1.4% of their mean size), by 0.009 eV or less in HSE06-D3(BJ) and RPBE (under 1%), and by 0.031 eV in rev-vdW-DF2 (3%). In the 38 quickest of 64 cases that were repeated whole, r²SCAN+rVV10's values differed by a median 0.013 eV (1%). But three of those searches ended with another path or site, and had values up to fourfold, or 1.5 eV, apart. RPBE has no dispersion term, so can put a state that dispersion binds, as it does a large adsorbed molecule, far too high. The methods' agreement is therefore also counted without it. A value “on a cluster” is a hybrid's on the slab, corrected to the named method on a cluster that is cut from it, and so isn't independent of that hybrid's."], "members": [{"member": "1", "note": "Its own record lists a doubt.", "r²SCAN+rVV10": 1.22, "CCSD(T) on a cluster": 1.45, "HSE06-D3(BJ)": 1.35, "rev-vdW-DF2": 1.2, "RPBE": 1.36, "ωB97M-V on a cluster": 1.41}, {"member": "2", "note": "Its own record lists a doubt. Its saddle is very loose, or another motion's.", "r²SCAN+rVV10": 1.06, "CCSD(T) on a cluster": 1.3, "HSE06-D3(BJ)": 1.2, "rev-vdW-DF2": 1.03, "RPBE": 1.26, "ωB97M-V on a cluster": 1.25}], "agreement": {"margin": 0.03, "all methods but CCSD(T) on a cluster and RPBE and ωB97M-V on a cluster": {"on_each_member's_sign": {"agree": 2, "disagree": 0}, "on_each_pair's_order": {"agree": 1, "disagree": 0}}, "all methods": {"on_each_member's_sign": {"agree": 2, "disagree": 0}, "on_each_pair's_order": {"agree": 1, "disagree": 0}}, "HSE06-D3(BJ) against r²SCAN+rVV10": {"on_each_member's_sign": {"agree": 2, "disagree": 0}, "on_each_pair's_order": {"agree": 1, "disagree": 0}, "mean_difference": 0.135, "mean_absolute_difference_as_percent_of_the_mean_size": 11.8, "mean_absolute_difference_in_changes_between_members_as_percent_of_their_mean_size": 6.2}, "rev-vdW-DF2 against r²SCAN+rVV10": {"on_each_member's_sign": {"agree": 2, "disagree": 0}, "on_each_pair's_order": {"agree": 1, "disagree": 0}, "mean_difference": -0.025, "mean_absolute_difference_as_percent_of_the_mean_size": 2.2, "mean_absolute_difference_in_changes_between_members_as_percent_of_their_mean_size": 6.3}, "CCSD(T) on a cluster against r²SCAN+rVV10": {"on_each_member's_sign": {"agree": 2, "disagree": 0}, "on_each_pair's_order": {"agree": 1, "disagree": 0}, "mean_difference": 0.235, "mean_absolute_difference_as_percent_of_the_mean_size": 20.6, "mean_absolute_difference_in_changes_between_members_as_percent_of_their_mean_size": 6.3}, "RPBE against r²SCAN+rVV10": {"on_each_member's_sign": {"agree": 2, "disagree": 0}, "on_each_pair's_order": {"agree": 1, "disagree": 0}, "mean_difference": 0.17, "mean_absolute_difference_as_percent_of_the_mean_size": 14.9, "mean_absolute_difference_in_changes_between_members_as_percent_of_their_mean_size": 37.5}, "ωB97M-V on a cluster against r²SCAN+rVV10": {"on_each_member's_sign": {"agree": 2, "disagree": 0}, "on_each_pair's_order": {"agree": 1, "disagree": 0}, "mean_difference": 0.19, "mean_absolute_difference_as_percent_of_the_mean_size": 16.7, "mean_absolute_difference_in_changes_between_members_as_percent_of_their_mean_size": 0.0}}}, {"quantity": "the largest rise on the whole way from the reactants to the products, any desorption included, in eV", "methods_and_checks": ["Plane-wave PAW DFT on slabs in VASP 6.6.1, with no zero-point terms. A learned potential proposed the structures, r²SCAN+rVV10 converged them, and any other method is a single point on those. This sort of step missed our check against measurements. Against 4 measured apparent activation energies, of silanes with silica's OH and of water with Al–CH₃, with zero-point terms added, r²SCAN+rVV10 was off by 0.27 eV on average (31% of their mean size), and too low in 2. On the same structures the error was 0.26 eV (30%) in HSE06-D3(BJ), 0.28 eV (33%) in rev-vdW-DF2, 0.48 eV (56%) in RPBE. Of 5 differences over 0.3 eV between those cases, r²SCAN+rVV10 had the right sign in 3, and was off by 0.45 eV (55%) on average. One reference was measured in supercritical CO₂, and one is our slope through two measured rates. No barrier of a metal precursor, or on a nitride, was checked. As a rough test of energies, one molecule's ligand exchanges in r²SCAN+rVV10 released this share of a whole cycle's measured heat, which includes the film's condensation: 72% for Al₂O₃. These checks, and any counts of repeated searches, are from calculations in our DFT code, another code. On our DFT code's structures for 81 cases, VASP's barriers and energies differed from that code's by a mean 0.016 eV in r²SCAN+rVV10 (1.4% of their mean size), by 0.009 eV or less in HSE06-D3(BJ) and RPBE (under 1%), and by 0.031 eV in rev-vdW-DF2 (3%). In the 38 quickest of 64 cases that were repeated whole, r²SCAN+rVV10's values differed by a median 0.013 eV (1%). But three of those searches ended with another path or site, and had values up to fourfold, or 1.5 eV, apart. RPBE has no dispersion term, so can put a state that dispersion binds, as it does a large adsorbed molecule, far too high. The methods' agreement is therefore also counted without it. A value “on a cluster” is a hybrid's on the slab, corrected to the named method on a cluster that is cut from it, and so isn't independent of that hybrid's."], "members": [{"member": "1", "note": "Its own record lists a doubt.", "r²SCAN+rVV10": 1.22, "CCSD(T) on a cluster": 1.45, "HSE06-D3(BJ)": 1.35, "rev-vdW-DF2": 1.2, "RPBE": 1.36, "ωB97M-V on a cluster": 1.41}, {"member": "2", "note": "Its own record lists a doubt. Its saddle is very loose, or another motion's.", "r²SCAN+rVV10": 1.06, "CCSD(T) on a cluster": 1.3, "HSE06-D3(BJ)": 1.2, "rev-vdW-DF2": 1.03, "RPBE": 1.26, "ωB97M-V on a cluster": 1.25}], "agreement": {"margin": 0.03, "all methods but CCSD(T) on a cluster and RPBE and ωB97M-V on a cluster": {"on_each_member's_sign": {"agree": 2, "disagree": 0}, "on_each_pair's_order": {"agree": 1, "disagree": 0}}, "all methods": {"on_each_member's_sign": {"agree": 2, "disagree": 0}, "on_each_pair's_order": {"agree": 1, "disagree": 0}}, "HSE06-D3(BJ) against r²SCAN+rVV10": {"on_each_member's_sign": {"agree": 2, "disagree": 0}, "on_each_pair's_order": {"agree": 1, "disagree": 0}, "mean_difference": 0.135, "mean_absolute_difference_as_percent_of_the_mean_size": 11.8, "mean_absolute_difference_in_changes_between_members_as_percent_of_their_mean_size": 6.2}, "rev-vdW-DF2 against r²SCAN+rVV10": {"on_each_member's_sign": {"agree": 2, "disagree": 0}, "on_each_pair's_order": {"agree": 1, "disagree": 0}, "mean_difference": -0.025, "mean_absolute_difference_as_percent_of_the_mean_size": 2.2, "mean_absolute_difference_in_changes_between_members_as_percent_of_their_mean_size": 6.3}, "CCSD(T) on a cluster against r²SCAN+rVV10": {"on_each_member's_sign": {"agree": 2, "disagree": 0}, "on_each_pair's_order": {"agree": 1, "disagree": 0}, "mean_difference": 0.235, "mean_absolute_difference_as_percent_of_the_mean_size": 20.6, "mean_absolute_difference_in_changes_between_members_as_percent_of_their_mean_size": 6.3}, "RPBE against r²SCAN+rVV10": {"on_each_member's_sign": {"agree": 2, "disagree": 0}, "on_each_pair's_order": {"agree": 1, "disagree": 0}, "mean_difference": 0.17, "mean_absolute_difference_as_percent_of_the_mean_size": 14.9, "mean_absolute_difference_in_changes_between_members_as_percent_of_their_mean_size": 37.5}, "ωB97M-V on a cluster against r²SCAN+rVV10": {"on_each_member's_sign": {"agree": 2, "disagree": 0}, "on_each_pair's_order": {"agree": 1, "disagree": 0}, "mean_difference": 0.19, "mean_absolute_difference_as_percent_of_the_mean_size": 16.7, "mean_absolute_difference_in_changes_between_members_as_percent_of_their_mean_size": 0.0}}}, {"quantity": "the saddle's energy from the gas, in eV", "methods_and_checks": ["Plane-wave PAW DFT on slabs in VASP 6.6.1, with no zero-point terms. A learned potential proposed the structures, r²SCAN+rVV10 converged them, and any other method is a single point on those. This sort of step missed our check against measurements. Against 4 measured apparent activation energies, of silanes with silica's OH and of water with Al–CH₃, with zero-point terms added, r²SCAN+rVV10 was off by 0.27 eV on average (31% of their mean size), and too low in 2. On the same structures the error was 0.26 eV (30%) in HSE06-D3(BJ), 0.28 eV (33%) in rev-vdW-DF2, 0.48 eV (56%) in RPBE. Of 5 differences over 0.3 eV between those cases, r²SCAN+rVV10 had the right sign in 3, and was off by 0.45 eV (55%) on average. One reference was measured in supercritical CO₂, and one is our slope through two measured rates. No barrier of a metal precursor, or on a nitride, was checked. As a rough test of energies, one molecule's ligand exchanges in r²SCAN+rVV10 released this share of a whole cycle's measured heat, which includes the film's condensation: 72% for Al₂O₃. These checks, and any counts of repeated searches, are from calculations in our DFT code, another code. On our DFT code's structures for 81 cases, VASP's barriers and energies differed from that code's by a mean 0.016 eV in r²SCAN+rVV10 (1.4% of their mean size), by 0.009 eV or less in HSE06-D3(BJ) and RPBE (under 1%), and by 0.031 eV in rev-vdW-DF2 (3%). In the 38 quickest of 64 cases that were repeated whole, r²SCAN+rVV10's values differed by a median 0.013 eV (1%). But three of those searches ended with another path or site, and had values up to fourfold, or 1.5 eV, apart. RPBE has no dispersion term, so can put a state that dispersion binds, as it does a large adsorbed molecule, far too high. The methods' agreement is therefore also counted without it. A value “on a cluster” is a hybrid's on the slab, corrected to the named method on a cluster that is cut from it, and so isn't independent of that hybrid's."], "members": [{"member": "1", "note": "Its own record lists a doubt.", "r²SCAN+rVV10": 0.41, "CCSD(T) on a cluster": 0.71, "HSE06-D3(BJ)": 0.6, "rev-vdW-DF2": 0.46, "RPBE": 1.07, "ωB97M-V on a cluster": 0.66}, {"member": "2", "note": "Its own record lists a doubt. Its saddle is very loose, or another motion's.", "r²SCAN+rVV10": 0.37, "CCSD(T) on a cluster": 0.68, "HSE06-D3(BJ)": 0.57, "rev-vdW-DF2": 0.41, "RPBE": 1.0, "ωB97M-V on a cluster": 0.63}], "agreement": {"margin": 0.03, "all methods but CCSD(T) on a cluster and RPBE and ωB97M-V on a cluster": {"on_each_member's_sign": {"agree": 2, "disagree": 0}, "on_each_pair's_order": {"agree": 0, "disagree": 0, "too_close_to_tell": 1}}, "all methods": {"on_each_member's_sign": {"agree": 2, "disagree": 0}, "on_each_pair's_order": {"agree": 0, "disagree": 0, "too_close_to_tell": 1}}, "HSE06-D3(BJ) against r²SCAN+rVV10": {"on_each_member's_sign": {"agree": 2, "disagree": 0}, "on_each_pair's_order": {"agree": 0, "disagree": 0, "too_close_to_tell": 1}, "mean_difference": 0.195, "mean_absolute_difference_as_percent_of_the_mean_size": 50.0, "mean_absolute_difference_in_changes_between_members_as_percent_of_their_mean_size": 25.0}, "rev-vdW-DF2 against r²SCAN+rVV10": {"on_each_member's_sign": {"agree": 2, "disagree": 0}, "on_each_pair's_order": {"agree": 1, "disagree": 0}, "mean_difference": 0.045, "mean_absolute_difference_as_percent_of_the_mean_size": 11.5, "mean_absolute_difference_in_changes_between_members_as_percent_of_their_mean_size": 25.0}, "CCSD(T) on a cluster against r²SCAN+rVV10": {"on_each_member's_sign": {"agree": 2, "disagree": 0}, "on_each_pair's_order": {"agree": 0, "disagree": 0, "too_close_to_tell": 1}, "mean_difference": 0.305, "mean_absolute_difference_as_percent_of_the_mean_size": 78.2, "mean_absolute_difference_in_changes_between_members_as_percent_of_their_mean_size": 25.0}, "RPBE against r²SCAN+rVV10": {"on_each_member's_sign": {"agree": 2, "disagree": 0}, "on_each_pair's_order": {"agree": 1, "disagree": 0}, "mean_difference": 0.645, "mean_absolute_difference_as_percent_of_the_mean_size": 165.4, "mean_absolute_difference_in_changes_between_members_as_percent_of_their_mean_size": 75.0}, "ωB97M-V on a cluster against r²SCAN+rVV10": {"on_each_member's_sign": {"agree": 2, "disagree": 0}, "on_each_pair's_order": {"agree": 0, "disagree": 0, "too_close_to_tell": 1}, "mean_difference": 0.255, "mean_absolute_difference_as_percent_of_the_mean_size": 65.4, "mean_absolute_difference_in_changes_between_members_as_percent_of_their_mean_size": 25.0}}}, {"quantity": "the adsorption energy, in eV", "methods_and_checks": ["Plane-wave PAW DFT on slabs in VASP 6.6.1, with no zero-point terms. A learned potential proposed the structures, r²SCAN+rVV10 converged them, and any other method is a single point on those. This sort of step missed our check against measurements. Against 4 measured apparent activation energies, of silanes with silica's OH and of water with Al–CH₃, with zero-point terms added, r²SCAN+rVV10 was off by 0.27 eV on average (31% of their mean size), and too low in 2. On the same structures the error was 0.26 eV (30%) in HSE06-D3(BJ), 0.28 eV (33%) in rev-vdW-DF2, 0.48 eV (56%) in RPBE. Of 5 differences over 0.3 eV between those cases, r²SCAN+rVV10 had the right sign in 3, and was off by 0.45 eV (55%) on average. One reference was measured in supercritical CO₂, and one is our slope through two measured rates. No barrier of a metal precursor, or on a nitride, was checked. As a rough test of energies, one molecule's ligand exchanges in r²SCAN+rVV10 released this share of a whole cycle's measured heat, which includes the film's condensation: 72% for Al₂O₃. These checks, and any counts of repeated searches, are from calculations in our DFT code, another code. On our DFT code's structures for 81 cases, VASP's barriers and energies differed from that code's by a mean 0.016 eV in r²SCAN+rVV10 (1.4% of their mean size), by 0.009 eV or less in HSE06-D3(BJ) and RPBE (under 1%), and by 0.031 eV in rev-vdW-DF2 (3%). In the 38 quickest of 64 cases that were repeated whole, r²SCAN+rVV10's values differed by a median 0.013 eV (1%). But three of those searches ended with another path or site, and had values up to fourfold, or 1.5 eV, apart. RPBE has no dispersion term, so can put a state that dispersion binds, as it does a large adsorbed molecule, far too high. The methods' agreement is therefore also counted without it. A value “on a cluster” is a hybrid's on the slab, corrected to the named method on a cluster that is cut from it, and so isn't independent of that hybrid's."], "members": [{"member": "1", "note": "Its own record lists a doubt.", "r²SCAN+rVV10": -0.82, "CCSD(T) on a cluster": -0.74, "HSE06-D3(BJ)": -0.75, "rev-vdW-DF2": -0.75, "RPBE": -0.29, "ωB97M-V on a cluster": -0.75}, {"member": "2", "note": "Its own record lists a doubt.", "r²SCAN+rVV10": -0.69, "CCSD(T) on a cluster": -0.62, "HSE06-D3(BJ)": -0.62, "rev-vdW-DF2": -0.62, "RPBE": -0.26, "ωB97M-V on a cluster": -0.62}], "agreement": {"margin": 0.03, "all methods but CCSD(T) on a cluster and RPBE and ωB97M-V on a cluster": {"on_each_member's_sign": {"agree": 2, "disagree": 0}, "on_each_pair's_order": {"agree": 1, "disagree": 0}}, "all methods": {"on_each_member's_sign": {"agree": 2, "disagree": 0}, "on_each_pair's_order": {"agree": 0, "disagree": 0, "too_close_to_tell": 1}}, "HSE06-D3(BJ) against r²SCAN+rVV10": {"on_each_member's_sign": {"agree": 2, "disagree": 0}, "on_each_pair's_order": {"agree": 1, "disagree": 0}, "mean_difference": 0.07, "mean_absolute_difference_as_percent_of_the_mean_size": 9.3, "mean_absolute_difference_in_changes_between_members_as_percent_of_their_mean_size": 0.0}, "rev-vdW-DF2 against r²SCAN+rVV10": {"on_each_member's_sign": {"agree": 2, "disagree": 0}, "on_each_pair's_order": {"agree": 1, "disagree": 0}, "mean_difference": 0.07, "mean_absolute_difference_as_percent_of_the_mean_size": 9.3, "mean_absolute_difference_in_changes_between_members_as_percent_of_their_mean_size": 0.0}, "CCSD(T) on a cluster against r²SCAN+rVV10": {"on_each_member's_sign": {"agree": 2, "disagree": 0}, "on_each_pair's_order": {"agree": 1, "disagree": 0}, "mean_difference": 0.075, "mean_absolute_difference_as_percent_of_the_mean_size": 9.9, "mean_absolute_difference_in_changes_between_members_as_percent_of_their_mean_size": 7.7}, "RPBE against r²SCAN+rVV10": {"on_each_member's_sign": {"agree": 2, "disagree": 0}, "on_each_pair's_order": {"agree": 0, "disagree": 0, "too_close_to_tell": 1}, "mean_difference": 0.48, "mean_absolute_difference_as_percent_of_the_mean_size": 63.6, "mean_absolute_difference_in_changes_between_members_as_percent_of_their_mean_size": 76.9}, "ωB97M-V on a cluster against r²SCAN+rVV10": {"on_each_member's_sign": {"agree": 2, "disagree": 0}, "on_each_pair's_order": {"agree": 1, "disagree": 0}, "mean_difference": 0.07, "mean_absolute_difference_as_percent_of_the_mean_size": 9.3, "mean_absolute_difference_in_changes_between_members_as_percent_of_their_mean_size": 0.0}}}, {"quantity": "the reaction energy, in eV", "methods_and_checks": ["Plane-wave PAW DFT on slabs in VASP 6.6.1, with no zero-point terms. A learned potential proposed the structures, r²SCAN+rVV10 converged them, and any other method is a single point on those. This sort of step missed our check against measurements. Against 4 measured apparent activation energies, of silanes with silica's OH and of water with Al–CH₃, with zero-point terms added, r²SCAN+rVV10 was off by 0.27 eV on average (31% of their mean size), and too low in 2. On the same structures the error was 0.26 eV (30%) in HSE06-D3(BJ), 0.28 eV (33%) in rev-vdW-DF2, 0.48 eV (56%) in RPBE. Of 5 differences over 0.3 eV between those cases, r²SCAN+rVV10 had the right sign in 3, and was off by 0.45 eV (55%) on average. One reference was measured in supercritical CO₂, and one is our slope through two measured rates. No barrier of a metal precursor, or on a nitride, was checked. As a rough test of energies, one molecule's ligand exchanges in r²SCAN+rVV10 released this share of a whole cycle's measured heat, which includes the film's condensation: 72% for Al₂O₃. These checks, and any counts of repeated searches, are from calculations in our DFT code, another code. On our DFT code's structures for 81 cases, VASP's barriers and energies differed from that code's by a mean 0.016 eV in r²SCAN+rVV10 (1.4% of their mean size), by 0.009 eV or less in HSE06-D3(BJ) and RPBE (under 1%), and by 0.031 eV in rev-vdW-DF2 (3%). In the 38 quickest of 64 cases that were repeated whole, r²SCAN+rVV10's values differed by a median 0.013 eV (1%). But three of those searches ended with another path or site, and had values up to fourfold, or 1.5 eV, apart. RPBE has no dispersion term, so can put a state that dispersion binds, as it does a large adsorbed molecule, far too high. The methods' agreement is therefore also counted without it. A value “on a cluster” is a hybrid's on the slab, corrected to the named method on a cluster that is cut from it, and so isn't independent of that hybrid's."], "members": [{"member": "1", "note": "Its own record lists a doubt.", "r²SCAN+rVV10": 0.11, "HSE06-D3(BJ)": 0.13, "rev-vdW-DF2": 0.13, "RPBE": -0.12}, {"member": "2", "note": "Its own record lists a doubt.", "r²SCAN+rVV10": 0.18, "CCSD(T) on a cluster": 0.23, "HSE06-D3(BJ)": 0.2, "rev-vdW-DF2": 0.19, "RPBE": -0.17, "ωB97M-V on a cluster": 0.22}], "agreement": {"margin": 0.03, "all methods but RPBE and CCSD(T) on a cluster and ωB97M-V on a cluster": {"on_each_member's_sign": {"agree": 2, "disagree": 0}, "on_each_pair's_order": {"agree": 1, "disagree": 0}}, "all methods": {"on_each_member's_sign": {"agree": 0, "disagree": 2}, "on_each_pair's_order": {"agree": 0, "disagree": 1}}, "HSE06-D3(BJ) against r²SCAN+rVV10": {"on_each_member's_sign": {"agree": 2, "disagree": 0}, "on_each_pair's_order": {"agree": 1, "disagree": 0}, "mean_difference": 0.02, "mean_absolute_difference_as_percent_of_the_mean_size": 13.8, "mean_absolute_difference_in_changes_between_members_as_percent_of_their_mean_size": 0.0}, "rev-vdW-DF2 against r²SCAN+rVV10": {"on_each_member's_sign": {"agree": 2, "disagree": 0}, "on_each_pair's_order": {"agree": 1, "disagree": 0}, "mean_difference": 0.015, "mean_absolute_difference_as_percent_of_the_mean_size": 10.3, "mean_absolute_difference_in_changes_between_members_as_percent_of_their_mean_size": 14.3}, "RPBE against r²SCAN+rVV10": {"on_each_member's_sign": {"agree": 0, "disagree": 2}, "on_each_pair's_order": {"agree": 0, "disagree": 1}, "mean_difference": -0.29, "mean_absolute_difference_as_percent_of_the_mean_size": 200.0, "mean_absolute_difference_in_changes_between_members_as_percent_of_their_mean_size": 171.4}}}]}